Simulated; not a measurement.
{"formula": "Hf3Ru2Pt", "space_group": "P4/mmm", "property": "electric field gradients and quadrupole couplings", "method": {"name": "r²SCAN", "program": "dft", "known_error": "These runs use's own PAW data, which differ from the ground state's."}, "notes": ["The gradients are for atoms at rest. Vzz is the tensor's principal value of largest size. A coupling is the size of eQVzz/h, for the isotope's tabulated quadrupole moment Q (Stone, IAEA, INDC(NDS)-0833, 2021). A site's number counts its element's sites in the structure's order.", "Spin–orbit coupling is left out, which can move the gradients at and beside Hf and Pt. In our tests it moved some heavy elements' by next to nothing, and Bi's in Bi₂Se₃ by over half.", "We haven't compared a gradient at Pt with measurement, so the known error doesn't cover it."], "caution": "Some of these results are doubtful; see the notes after them.", "values": {"sites": {"Hf1": {"Vzz_1e21_V_per_m2": -3.87, "asymmetry": 0.0, "isotope": "177Hf", "quadrupole_coupling_size_MHz": 316, "highest_NQR_line_MHz": 67.6}, "Hf2": {"Vzz_1e21_V_per_m2": null}, "Ru": {"Vzz_1e21_V_per_m2": 2.38, "asymmetry": 0.0, "isotope": "101Ru", "quadrupole_coupling_size_MHz": 26.5, "highest_NQR_line_MHz": 7.94}, "Pt": {"Vzz_1e21_V_per_m2": -2.97, "asymmetry": 0.0, "Vzz_axis": "along c"}}}, "structure": {"cell": {"a": 3.221, "c": 10.014}, "sites": [["Hf", "1a", 0, 0, 0], ["Hf", "2g", 0, 0, 0.3261], ["Ru", "2h", 0.5, 0.5, 0.1638], ["Pt", "1d", 0.5, 0.5, 0.5]], "relaxed_in": "r²SCAN", "starting_structure": "a calculated one from the Alexandria database"}, "ground_state": {"method": "r²SCAN", "program": "dft", "energy_above_hull_meV_per_atom": 103, "magnetic_order": "none"}, "notes_on_the_results": {"notes": ["In 10²¹ V/m², Vzz comes out as −0.04 (asymmetry 0.00) at Hf2. That isn't given as a value, since it changes much with the k-points.", "By Löwdin's projections in the DFT code, Pt's d orbitals hold 8.92 electrons, and dxy + dx²−y² − (dxz + dyz)/2 − dz² is +0.01, with z along the axis of Vzz. These counts move charge from anions to cations, so they compare only between sites with like neighbours, and to about 0.03 electron. A positive imbalance makes Vzz more positive, but uneven p orbitals, which aren't counted, often outweigh it.", "The gradient at Pt is what is left of large parts that cancel.", "At Hf1 and Ru, a coarser mesh of k-points may change the gradient by up to a quarter, or by 0.04 × 10²¹ V/m² where it is small."]}, "run_times": {"this_property": ["r²SCAN single point with electric field gradients (6 atoms, 3,888 k-points): 83 s on 4 vCPUs (Intel Xeon).", "r²SCAN single point with electric field gradients on a coarser k-mesh as a check (6 atoms, 1,800 k-points): 28 s on 4 vCPUs (Intel Xeon).", "r²SCAN single point (6 atoms, 864 k-points): 15 s on 4 vCPUs (AMD EPYC).", "Together these used 8.4 vCPU-minutes."]}}